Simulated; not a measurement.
{"formula": "InSBr", "space_group": "P2_1/c", "property": "Bader charges", "method": {"name": "r²SCAN+rVV10, with Bader's analysis of the density", "program": "our DFT code", "known_error": "In our tests on over 100 crystals, our DFT code's and VASP's mean charges of an element differed by 0.01 e in the median, and by about 0.3 e at most, in perchlorates, where our DFT code's match a calculation with all the electrons."}, "notes": ["A Bader charge is not an oxidation state: in a salt it's usually smaller, and in an alloy it also counts how the atoms share the space.", "Our own script averages the atoms' charges, and gives any maximum of the density on a bond between two like atoms of a non-metal or metalloid to those atoms.", "The remaining notes are on the crystal's structure and ground state.", "The gap in r²SCAN+rVV10 is typically 20 to 30% too narrow, by our tests."], "values": {"mean_charges_e": {"In": 1.43, "S": -0.85, "Br": -0.58}, "mean_basin_volumes_Å3": {"In": 15.8, "S": 29.6, "Br": 34.3}}, "structure": {"cell": {"a": 6.786, "b": 7.463, "c": 6.84, "beta": 112.97}, "sites": [["In", "4e", 0.0266, 0.1279, 0.2267], ["S", "4e", 0.2193, 0.1236, 0.971], ["Br", "4e", 0.2707, 0.6218, 0.026]], "relaxed_in": "r²SCAN+rVV10", "starting_structure": "a calculated one from the Open Quantum Materials Database"}, "ground_state": {"method": "r²SCAN+rVV10", "program": "our DFT code", "energy_above_hull_meV_per_atom": 0, "magnetic_order": "none"}, "run_times": {"this_property": ["Our DFT code, r²SCAN+rVV10 single point with Bader charges (12 atoms, 120 k-points): 17 s on 16 vCPUs (Intel Xeon)."]}}